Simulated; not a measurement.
{"formula": "Li8PuS6", "space_group": "R-3", "property": "electric field gradients and quadrupole couplings", "method": {"name": "r²SCAN", "program": "dft", "known_error": "In our tests on 74 crystals, none a known magnet or with a U, 83 quadrupole couplings lay typically 10% from the measured ones, but small ones can be far off, and in four salts with nearly degenerate d orbitals Fe's Mössbauer splittings were mostly 1.6 to 3 times too large."}, "notes": ["The gradients are for atoms at rest. Vzz is the tensor's principal value of largest size. A coupling is the size of eQVzz/h, for the isotope's tabulated quadrupole moment Q (Stone, IAEA, INDC(NDS)-0833, 2021). A site's number counts its element's sites in the structure's order.", "Spin–orbit coupling is left out, which can move the gradients at and beside Pu. In our tests it moved some heavy elements' by next to nothing, and Bi's in Bi₂Se₃ by over half.", "The remaining notes are on the crystal's structure and ground state.", "A partly filled 5f shell has several states in r²SCAN, and a calculation can end in one that is up to 0.1 eV per atom above the lowest, with another gap and another ranking of the magnetic orders.", "r²SCAN puts the filled 5f levels of plutonium too high and the empty ones too low, so the real gap may be much wider than r²SCAN's.", "r²SCAN can choose the wrong magnetic order, or give one to a crystal that really has none."], "caution": "Some of these results are doubtful; see the notes after them.", "structure": {"cell": {"a": 6.839, "c": 19.157}, "sites": [["Li", "6c", 0, 0, 0.3379], ["Li", "18f", 0.0092, 0.3528, 0.8773], ["Pu", "3a", 0, 0, 0], ["S", "18f", 0.0061, 0.3255, 0.081]], "relaxed_in": "r²SCAN", "starting_structure": "a calculated one from the Alexandria database"}, "values": {"sites": {"Li1": {"Vzz_1e21_V_per_m2": 0.022, "asymmetry": 0.1, "Vzz_axis": "at 49° to its shortest bond (to S)", "isotope": "7Li", "quadrupole_coupling_size_MHz": 0.021, "highest_NQR_line_MHz": 0.01}, "Li2": {"Vzz_1e21_V_per_m2": -0.026, "asymmetry": 0.52, "isotope": "7Li", "quadrupole_coupling_size_MHz": 0.025, "highest_NQR_line_MHz": 0.013}, "Pu": {"Vzz_1e21_V_per_m2": null}, "S": {"Vzz_1e21_V_per_m2": 1.35, "asymmetry": 0.84, "isotope": "33S", "quadrupole_coupling_size_MHz": 2.26, "highest_NQR_line_MHz": 1.26}}}, "ground_state": {"method": "r²SCAN", "program": "dft", "energy_above_hull_meV_per_atom": 6, "magnetic_order": "ferromagnetic", "kind_of_order_is_decided_in_this_method": false}, "notes_on_the_results": {"notes": ["In 10²¹ V/m², Vzz comes out as −13.9 (asymmetry 0.02) at Pu. That isn't given as a value, since the f shell may be partly filled, and this calculation can't be relied on for which of its orbitals are filled.", "The gradients are those of the magnetic state, whose order, uneven filling of the orbitals or slight distortion can give a site a gradient or an asymmetry that the structure's symmetry forbids. Where it makes a site's atoms differ, the largest is given. Vzz runs from −0.026 to −0.024 at Li2 and from −1.31 to +1.35 at S. An NQR line leaves out the hyperfine field of that order, which would split it.", "Where the asymmetry is near 1, Vzz's sign and axis say little.", "The remaining notes are on the crystal's structure and ground state.", "The ground state's moments on plutonium are the spins alone, without the orbital moments that spin–orbit coupling brings. The real moments on plutonium, and their order, may be quite different, or they may vanish.", "The magnetic order is undecided, since the lowest states are too close to rank with confidence.", "The gap depends on the order: in r²SCAN and on the same k-points, another state, with opposed spins and no net moment, has a gap that is 0.12 eV wider.", "A distortion to a lower symmetry strains the crystal by up to 0.4% and shifts atoms by up to 0.01 Å, which is averaged out in the structure that is given."]}, "run_times": {"this_property": ["r²SCAN single point with electric field gradients (30 atoms, 80 k-points, spin-polarised): 2.3 min on 16 vCPUs (Intel Xeon)."]}}